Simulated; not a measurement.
{"formula": "CaFeSbO5", "space_group": "C2/c", "property": "infrared spectrum", "method": {"name": "r²SCAN+U (U = 2.5 eV on Fe), from the harmonic vibrations at Γ and the Born charges, with those charges from Berry phases, and with the electronic permittivity in HSE06", "program": "dft", "known_error": "In our tests of r²SCAN on 200 measured infrared and Raman lines of 41 crystals, half of the frequencies were within 1.6% and nine in ten within 7%, soft ones worst, but no intensity was compared with a measurement; none of those tests was on a magnet."}, "notes": ["In our tests HSE06's electronic permittivity was 5% below the measured one in MnO, and 7 to 25% below PBEsol+U's in four oxides.", "By symmetry, the optical modes are 9Ag + 12Bg, seen in Raman spectra alone; and 11Au + 13Bu, seen in infrared spectra alone.", "Only a few kinds of bond are examined in naming a mode's motion, so it may also stretch others.", "The lines are at their harmonic, transverse frequencies. Stability away from Γ wasn't calculated. Intensities are areas, averaged over directions and for a mole of the formula as it's written. A relative one has the largest as 100, and is null where symmetry forbids the line. Brackets give the direction of the field that is absorbed. Only the main shares of the kinetic energy are given.", "The values leave out spin–orbit coupling.", "The remaining notes are on the crystal's structure and ground state.", "In our tests on oxides, the gap in r²SCAN with a U missed measured ones by 0.5 eV on average, and was about as often too wide as too narrow.", "r²SCAN+U can choose the wrong magnetic order, or give one to a crystal that really has none."], "caution": "Some of these results are doubtful; see the notes after them.", "values": {"infrared_active_lines": 24, "strongest_line_cm-1": 694, "its_intensity_km_per_mol": 1039, "total_intensity_km_per_mol": 6092, "highest_polar_longitudinal_frequency_cm-1": 812, "lines": [{"frequency_cm-1": 48, "symmetry": "Bg", "relative_intensity": null, "raman_active": true, "kinetic_energy": "Ca 50%, O 47%"}, {"frequency_cm-1": 83, "symmetry": "Bu (⊥ b)", "relative_intensity": 13, "raman_active": false, "kinetic_energy": "Ca 79%"}, {"frequency_cm-1": 109, "symmetry": "Bg", "relative_intensity": null, "raman_active": true, "kinetic_energy": "Ca 43%, O 33%, Fe 23%"}, {"frequency_cm-1": 119, "symmetry": "Bu (⊥ b)", "relative_intensity": 0, "raman_active": false, "kinetic_energy": "Sb 48%, O 36%"}, {"frequency_cm-1": 128, "symmetry": "Ag", "relative_intensity": null, "raman_active": true, "kinetic_energy": "O 58%, Fe 21%, Ca 20%"}, {"frequency_cm-1": 134, "symmetry": "Bg", "relative_intensity": null, "raman_active": true, "kinetic_energy": "O 64%, Fe 27%"}, {"frequency_cm-1": 137, "symmetry": "Au (∥ b)", "relative_intensity": 0, "raman_active": false, "kinetic_energy": "Sb 51%, O 37%"}, {"frequency_cm-1": 184, "symmetry": "Bu (⊥ b)", "relative_intensity": 8, "raman_active": false, "kinetic_energy": "Fe 30%, Ca 26%, O 24%"}, {"frequency_cm-1": 194, "symmetry": "Bg", "relative_intensity": null, "raman_active": true, "kinetic_energy": "Fe 42%, O 40%, Ca 18%"}, {"frequency_cm-1": 210, "symmetry": "Bu (⊥ b)", "relative_intensity": 2, "raman_active": false, "kinetic_energy": "O 41%, Fe 40%"}, {"frequency_cm-1": 222, "symmetry": "Ag", "relative_intensity": null, "raman_active": true, "kinetic_energy": "O 53%, Fe 37%"}, {"frequency_cm-1": 224, "symmetry": "Bg", "relative_intensity": null, "raman_active": true, "kinetic_energy": "Ca 71%, Fe 15%"}, {"frequency_cm-1": 225, "symmetry": "Bu (⊥ b)", "relative_intensity": 21, "raman_active": false, "kinetic_energy": "Ca 37%, O 30%, Sb 23%"}, {"frequency_cm-1": 227, "symmetry": "Au (∥ b)", "relative_intensity": 16, "raman_active": false, "kinetic_energy": "Sb 41%, O 33%, Ca 23%"}, {"frequency_cm-1": 237, "symmetry": "Au (∥ b)", "relative_intensity": 3, "raman_active": false, "kinetic_energy": "O 54%, Fe 20%"}, {"frequency_cm-1": 247, "symmetry": "Ag", "relative_intensity": null, "raman_active": true, "kinetic_energy": "Ca 64%, O 35%"}, {"frequency_cm-1": 267, "symmetry": "Bu (⊥ b)", "relative_intensity": 32, "raman_active": false, "kinetic_energy": "O 74%, Sb 19%"}, {"frequency_cm-1": 271, "symmetry": "Au (∥ b)", "relative_intensity": 7, "raman_active": false, "kinetic_energy": "Sb 37%, Ca 36%, O 25%"}, {"frequency_cm-1": 280, "symmetry": "Bu (⊥ b)", "relative_intensity": 2, "raman_active": false, "kinetic_energy": "O 72%"}, {"frequency_cm-1": 286, "symmetry": "Au (∥ b)", "relative_intensity": 17, "raman_active": false, "kinetic_energy": "O 47%, Sb 34%, Fe 17%"}, {"frequency_cm-1": 295, "symmetry": "Bg", "relative_intensity": null, "raman_active": true, "kinetic_energy": "O 61%, Fe 38%"}, {"frequency_cm-1": 309, "symmetry": "Ag", "relative_intensity": null, "raman_active": true, "kinetic_energy": "O 98%"}, {"frequency_cm-1": 309, "symmetry": "Bu (⊥ b)", "relative_intensity": 55, "raman_active": false, "kinetic_energy": "O 69%, Sb 21%"}, {"frequency_cm-1": 350, "symmetry": "Bg", "relative_intensity": null, "raman_active": true, "kinetic_energy": "O 87%"}, {"frequency_cm-1": 383, "symmetry": "Au (∥ b)", "relative_intensity": 21, "raman_active": false, "kinetic_energy": "O 81%, Sb 16%"}, {"frequency_cm-1": 414, "symmetry": "Bu (⊥ b)", "relative_intensity": 6, "raman_active": false, "kinetic_energy": "O 59%, Sb 22%, Fe 19%"}, {"frequency_cm-1": 418, "symmetry": "Bg", "relative_intensity": null, "raman_active": true, "kinetic_energy": "O 86%"}, {"frequency_cm-1": 421, "symmetry": "Ag", "relative_intensity": null, "raman_active": true, "kinetic_energy": "O 70%, Fe 26%"}, {"frequency_cm-1": 437, "symmetry": "Au (∥ b)", "relative_intensity": 16, "raman_active": false, "kinetic_energy": "O 62%, Sb 32%"}, {"frequency_cm-1": 440, "symmetry": "Ag", "relative_intensity": null, "raman_active": true, "kinetic_energy": "O 97%"}, {"frequency_cm-1": 454, "symmetry": "Au (∥ b)", "relative_intensity": 5, "raman_active": false, "kinetic_energy": "O 65%, Fe 18%, Sb 17%"}, {"frequency_cm-1": 459, "symmetry": "Bu (⊥ b)", "relative_intensity": 39, "raman_active": false, "kinetic_energy": "O 60%, Sb 20%, Fe 20%"}, {"frequency_cm-1": 475, "symmetry": "Au (∥ b)", "relative_intensity": 44, "raman_active": false, "kinetic_energy": "O 84%"}, {"frequency_cm-1": 477, "symmetry": "Bg", "relative_intensity": null, "raman_active": true, "kinetic_energy": "O 90%"}, {"frequency_cm-1": 496, "symmetry": "Ag", "relative_intensity": null, "raman_active": true, "kinetic_energy": "O 100%"}, {"frequency_cm-1": 609, "symmetry": "Bg", "relative_intensity": null, "raman_active": true, "kinetic_energy": "O 90%", "motion": "stretches Fe–O and Sb–O"}, {"frequency_cm-1": 633, "symmetry": "Bu (⊥ b)", "relative_intensity": 78, "raman_active": false, "kinetic_energy": "O 89%", "motion": "stretches Sb–O and Fe–O"}, {"frequency_cm-1": 637, "symmetry": "Bg", "relative_intensity": null, "raman_active": true, "kinetic_energy": "O 94%", "motion": "stretches Sb–O and Fe–O"}, {"frequency_cm-1": 640, "symmetry": "Ag", "relative_intensity": null, "raman_active": true, "kinetic_energy": "O 88%", "motion": "stretches Fe–O"}, {"frequency_cm-1": 669, "symmetry": "Au (∥ b)", "relative_intensity": 87, "raman_active": false, "kinetic_energy": "O 89%", "motion": "stretches Fe–O and Sb–O"}, {"frequency_cm-1": 694, "symmetry": "Bu (⊥ b)", "relative_intensity": 100, "raman_active": false, "kinetic_energy": "O 91%", "motion": "stretches Sb–O"}, {"frequency_cm-1": 750, "symmetry": "Bu (⊥ b)", "relative_intensity": 13, "raman_active": false, "kinetic_energy": "O 94%", "motion": "stretches Sb–O"}, {"frequency_cm-1": 787, "symmetry": "Au (∥ b)", "relative_intensity": 0, "raman_active": false, "kinetic_energy": "O 96%", "motion": "stretches Sb–O and Fe–O"}, {"frequency_cm-1": 787, "symmetry": "Ag", "relative_intensity": null, "raman_active": true, "kinetic_energy": "O 100%", "motion": "stretches Sb–O and Fe–O"}, {"frequency_cm-1": 817, "symmetry": "Bg", "relative_intensity": null, "raman_active": true, "kinetic_energy": "O 95%", "motion": "stretches Sb–O"}]}, "structure": {"cell": {"a": 6.744, "b": 9.213, "c": 7.348, "beta": 113.82}, "sites": [["Ca", "4e", 0, 0.3315, 0.25], ["Fe", "4e", 0, 0.6838, 0.25], ["Sb", "4a", 0, 0, 0], ["O", "4e", 0, 0.078, 0.25], ["O", "8f", 0.106, 0.1984, 0.6019], ["O", "8f", 0.1929, 0.4495, 0.9229]], "relaxed_in": "r²SCAN+U (U = 2.5 eV on Fe)", "starting_structure": "a calculated one from the Alexandria database"}, "ground_state": {"method": "r²SCAN+U", "program": "dft", "energy_above_hull_meV_per_atom": 42, "magnetic_order": "antiferromagnetic"}, "notes_on_the_results": {"notes": ["The second strongest line, at 669 cm⁻¹, is 87% as strong as the strongest, so a small error could make them change places.", "The Born charges, as means over directions and each element's atoms, are 2.49 for Ca, 2.87 for Fe, 5.12 for Sb and −2.10 for O. A line's dipole needn't follow from the mean Born charges, since their principal values run from −3.28 to −1.34 for O."]}, "run_times": {"this_property": ["r²SCAN+U finite-difference Γ-point phonons with their ground state (32 atoms, 40 k-points, spin-polarised): 52 min on 16 vCPUs (Intel Xeon).", "r²SCAN+U single point with Berry-phase polarisation, 24 runs (32 atoms, 80 k-points, spin-polarised): 2.7 to 6.8 min each on 16 vCPUs, summing to 1.9 h.", "r²SCAN+U single point with Berry-phase polarisation (32 atoms, 80 k-points, spin-polarised): 26 s on one H100 GPU.", "HSE06 single point (32 atoms, 12 k-points, spin-polarised): 78 s on 16 vCPUs (AMD EPYC).", "HSE06 DFPT permittivity and Born charges with their ground state (32 atoms, 12 k-points, spin-polarised): 16 min on 32 vCPUs (AMD EPYC).", "Together these used 53 vCPU-hours and 26 s of an H100."]}}